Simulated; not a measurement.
{"formula": "La4PtN2Te2", "space_group": "C2/m", "property": "relaxed structure and formation energy", "method": {"name": "r²SCAN+rVV10", "program": "our DFT code"}, "notes": ["A learned potential took the relaxation's first steps, and DFT finished it. No distortion of lower symmetry was looked for, except any that an order of spins or orbitals brings, so the crystal may be unstable against one.", "The values with spin–orbit coupling rest on a further run, with no atom moved. All the others leave it out. In our tests on six compounds, our DFT code and VASP differed by 0.01 eV per atom on average in the coupling's effect on the formation energy.", "The hull is built from a list of measured and predicted phases of these elements, in the same method. Most of those were relaxed by a learned potential and then loosely by DFT, which in a few left the potential's cell as it was.", "In our tests the cohesive energies of 22 transition metals missed by 0.4 eV per atom on average, and a compound carries its elements' errors in proportion.", "A label such as La1 counts that element's sites, in the structure's order.", "The formation energy is relative to double hcp La, fcc Pt, N₂ molecules and trigonal Te.", "Our list of phases has no other structure of this formula, so none was compared.", "Without spin–orbit coupling, a narrow gap in r²SCAN+rVV10 of a compound of Sb, Te, Hg or Tl can be too wide as well as too narrow.", "With spin–orbit coupling a gap in r²SCAN+rVV10 is usually too narrow, so it needn't be nearer the real one than the gap without."], "structure": {"cell": {"a": 15.947, "b": 4.184, "c": 7.592, "beta": 109.61}, "sites": [["La", "4i", 0.2121, 0, 0.1589], ["La", "4i", 0.4625, 0, 0.2358], ["Pt", "2a", 0, 0, 0], ["N", "4i", 0.3274, 0, 0.0185], ["Te", "4i", 0.1299, 0, 0.5312]], "relaxed_in": "r²SCAN+rVV10", "before_relaxation": {"source": "a calculated one from the Alexandria database", "space_group": "C2/m", "cell": {"a": 16.105, "b": 4.201, "c": 7.673, "beta": 109.88}, "sites": [["La", "4i", 0.2125, 0, 0.1567], ["La", "4i", 0.4613, 0, 0.2353], ["Pt", "2a", 0, 0, 0], ["N", "4i", 0.3263, 0, 0.0198], ["Te", "4i", 0.129, 0, 0.5311]]}}, "values": {"formation_energy_eV_per_atom": -1.677, "energy_above_hull_meV_per_atom": 65, "cohesive_energy_eV_per_atom": 5.86, "band_gap_eV": 1.06, "gap_is_direct": false, "least_direct_gap_eV": 1.1, "density_g_per_cm3": 7.2, "volume_Å3_per_atom": 26.51, "magnetic_order": "none", "formation_energy_with_spin_orbit_eV_per_atom": -1.654, "band_gap_with_spin_orbit_eV": 0.9, "least_direct_gap_with_spin_orbit_eV": 0.94, "dimensions_of_bonding": 3, "is_polar": false, "nearest_neighbours_Å": {"La–N": 2.23, "La–Pt": 2.94, "La–Te": 3.38}, "neighbours": {"La1": "3 N (1 at 2.42 and 2 at 2.45 Å), 1 Pt at 3.19 Å, 3 Te (1 at 3.49 and 2 at 3.51 Å) and 5 La (2 at 3.69, 1 at 3.84 and 2 at 3.94 Å) [LaN₃Te₃ octahedron, angles 73 to 117°]", "La2": "1 N at 2.23 Å, 2 Pt at 2.94 Å, 4 Te (2 at 3.38 and 2 at 3.54 Å) and 4 La (1 at 3.78, 1 at 3.84 and 2 at 3.94 Å)", "Pt": "6 La (4 at 2.94 and 2 at 3.19 Å)", "N": "4 La (1 at 2.23, 1 at 2.42 and 2 at 2.45 Å)", "Te": "7 La at 3.38 to 3.54 Å"}, "lowest_mixture_of_other_formulas": [{"formula": "La4N2Te3", "space_group": "Pnma", "share_of_atoms": 0.667, "formation_energy_eV_per_atom": -1.927, "structure_is_from": "the Materials Project"}, {"formula": "La2PtN2", "space_group": "I4/mmm", "share_of_atoms": 0.185, "formation_energy_eV_per_atom": -1.481, "structure_is_from": "Alexandria"}, {"formula": "LaPt", "space_group": "Cmcm", "share_of_atoms": 0.148, "formation_energy_eV_per_atom": -1.237, "structure_is_from": "the Materials Project"}], "energy_above_that_mixture_meV_per_atom": 65}, "notes_on_the_results": {"notes": ["Through its 3 N and 3 Te, La1 shares a face with 1 La, edges with 7 La, and corners with 10 La (La–N/Te–La 84 to 177°). Through its 1 N and 4 Te, La2 shares faces with 2 La, edges with 5 La, and corners with 10 La (La–N/Te–La 84 to 177°). That count leaves out Pt.", "No moments survive from a start with parallel spins.", "The band gap is indirect, from the zone-boundary point k = (0, 0, 0.5) to a point near k = (0.31, 0, −0.36). At their nearest, the two edges' k-points lie 0.21 Å⁻¹ apart. The least direct gap lies at the zone-boundary point k = (0, 0, 0.5). Here k is in the reciprocal axes of the conventional cell."], "on_the_method": {"known_error": "On compounds with a large volume per atom in our tests, it missed measured formation enthalpies by 0.06 eV per atom and volumes by 1.7% on average. Its competing phases and elements may have used any of our builds. Put on one zero, their energies agreed within 0.13 meV per atom in nine of ten, but about one magnetic run in fifty ended in another state."}}, "run_times": {"relaxation_and_ground_state": ["The learned potential PET-MAD, first guess at the structure, which DFT may not use (9 atoms): 8 s on 4 vCPUs (Intel Xeon).", "Our DFT code, r²SCAN+rVV10 single point, 3 runs (9 atoms): from 8 s (24 k-points) to 19 s (48 k-points, spin-polarised) on 4 vCPUs (AMD EPYC), summing to 45 s.", "Our DFT code, r²SCAN+rVV10 relaxation (9 atoms, 80 k-points, 6 steps): 13 s on 16 vCPUs (AMD EPYC).", "Our DFT code, r²SCAN+rVV10 single point with band energies (9 atoms, 48 k-points, bands at 88 k-points): 11 s on 16 vCPUs (AMD EPYC).", "Our DFT code, r²SCAN+rVV10 single point with band energies, 2 runs (9 atoms, 48 k-points): 9 s (bands at 45 k-points) and 17 s (bands at 26 k-points) on 4 vCPUs (AMD EPYC).", "Our DFT code, r²SCAN+rVV10+SOC single point with band energies, 2 runs (9 atoms, 24 k-points): 7 s (with a search for the band edges over many further k-points) and 9 s (bands at 9 k-points) on 16 vCPUs (AMD EPYC).", "Together these used 16 vCPU-minutes."]}}